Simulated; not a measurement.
{"formula": "Sr2IrO4", "space_group": "I4/mmm", "property": "shifts of the vibrations at Γ with pressure", "method": {"name": "harmonic modes at Γ, from force constants by displacements in r²SCAN, in cells with 2% less and more volume, with the shape and atoms relaxed, in the same magnetic order", "program": "The DFT code, with our own scripts for the modes and their slopes", "known_error": "In our only test on a metal, Sb, the slope was nearly twice the measured one, while in 14 insulators without moments, half of 62 measured slopes, all under 10 cm⁻¹ per GPa, were met within 0.4."}, "notes": ["A Grüneisen parameter is −d ln ν/d ln V, and a slope is that times the frequency over the bulk modulus, both at zero pressure and 0 K.", "In our tests, two codes' Grüneisen parameters differed by up to 0.15 for lines above 170 cm⁻¹, and mostly by up to 0.4 for those from 90 to 150, and none under 90 was compared. For a line near 90 cm⁻¹ that pressure softens fast, they were −5.9 and −4.4.", "The k-points can move a metal's low modes far: in our tests a denser mesh raised one by half in one metal, and made a large imaginary one real in another.", "Wavevectors q are in the reciprocal axes of the conventional cell.", "The values leave out spin–orbit coupling.", "The remaining notes are on the crystal's structure and ground state.", "A real form can lie above another if it is made at high pressure or temperature. DFT can also misrank two forms, as r²SCAN puts rutile above anatase, and hcp Co above bcc.", "Without a U, r²SCAN can turn an insulating oxide or halide with moments into a metal.", "The magnetic orders were compared without spin–orbit coupling, which is strong on Ir, and can change which is lowest.", "r²SCAN can give a metal moments that are too large, or that the real one lacks, and can choose the wrong order."], "caution": "Some of these results are doubtful; see the notes after them.", "structure": {"cell": {"a": 3.913, "c": 12.656}, "sites": [["Sr", "4e", 0, 0, 0.354], ["Ir", "2a", 0, 0, 0], ["O", "4c", 0, 0.5, 0], ["O", "4e", 0, 0, 0.1626]], "relaxed_in": "r²SCAN", "starting_structure": "a calculated one from the Materials Project"}, "values": {"highest_mode_slope_cm-1_per_GPa": 11.3, "highest_mode_gruneisen_parameter": 2.44, "least_gruneisen_parameter_of_modes_from_50_cm-1": 0.82, "modes": [{"frequency_cm-1": 107, "symmetry": "Eu", "allowed_in": "infrared", "gruneisen_parameter": 2.1, "slope_cm-1_per_GPa": 1.5, "kinetic_energy_and_motion": "Sr 51%, Ir 36%"}, {"frequency_cm-1": 108, "symmetry": "Eg", "allowed_in": "Raman", "gruneisen_parameter": 2.8, "slope_cm-1_per_GPa": 2.1, "kinetic_energy_and_motion": "Sr 100%"}, {"frequency_cm-1": 162, "symmetry": "B2u", "allowed_in": "neither Raman nor infrared", "gruneisen_parameter": 1.8, "slope_cm-1_per_GPa": 1.9, "kinetic_energy_and_motion": "O 100%"}, {"frequency_cm-1": 169, "symmetry": "A2u", "allowed_in": "infrared", "gruneisen_parameter": 2.6, "slope_cm-1_per_GPa": 3.0, "kinetic_energy_and_motion": "Sr 58%, Ir 39%"}, {"frequency_cm-1": 175, "symmetry": "Eu", "allowed_in": "infrared", "gruneisen_parameter": 4.38, "slope_cm-1_per_GPa": 5.2, "kinetic_energy_and_motion": "O 92%"}, {"frequency_cm-1": 203, "symmetry": "A1g", "allowed_in": "Raman", "gruneisen_parameter": 2.05, "slope_cm-1_per_GPa": 2.8, "kinetic_energy_and_motion": "Sr 100%"}, {"frequency_cm-1": 220, "symmetry": "Eg", "allowed_in": "Raman", "gruneisen_parameter": 1.02, "slope_cm-1_per_GPa": 1.5, "kinetic_energy_and_motion": "O 100%"}, {"frequency_cm-1": 221, "symmetry": "A2u", "allowed_in": "infrared", "gruneisen_parameter": 0.82, "slope_cm-1_per_GPa": 1.2, "kinetic_energy_and_motion": "O 89%"}, {"frequency_cm-1": 280, "symmetry": "Eu", "allowed_in": "infrared", "gruneisen_parameter": 0.85, "slope_cm-1_per_GPa": 1.6, "kinetic_energy_and_motion": "O 87%"}, {"frequency_cm-1": 484, "symmetry": "A2u", "allowed_in": "infrared", "gruneisen_parameter": 2.17, "slope_cm-1_per_GPa": 7.2, "kinetic_energy_and_motion": "O 93%; stretches Ir–O"}, {"frequency_cm-1": 584, "symmetry": "A1g", "allowed_in": "Raman", "gruneisen_parameter": 1.49, "slope_cm-1_per_GPa": 5.9, "kinetic_energy_and_motion": "O 100%; stretches Ir–O"}, {"frequency_cm-1": 682, "symmetry": "Eu", "allowed_in": "infrared", "gruneisen_parameter": 2.44, "slope_cm-1_per_GPa": 11.3, "kinetic_energy_and_motion": "O 93%; stretches Ir–O"}], "bulk_modulus_GPa": 147, "percent_change_of_axes_for_1_percent_of_volume": {"a": 0.3, "c": 0.39}}, "measured": ["Measured on Sr2IrO4 (I41/acd): bulk modulus 162 GPa (20 K, synchrotron powder XRD in a diamond anvil cell with helium)."], "ground_state": {"method": "r²SCAN", "program": "dft", "energy_above_hull_meV_per_atom": 26, "magnetic_order": "ferromagnetic", "kind_of_order_is_decided_in_this_method": false}, "notes_on_the_results": {"notes": ["If it's really a metal, free electrons largely hide the infrared lines.", "Its harmonic spectrum, by frozen waves, has a mode of 171i cm⁻¹ at q = (1/2, 1/2, 1/2), so the crystal may distort at 0 K, and all of this is for the undistorted structure. r²SCAN can invent an imaginary mode in a magnetic metal: in our test it gave a stable ferromagnet (hcp Co) a large one, in two programs.", "The remaining notes are on the crystal's structure and ground state.", "Another structure of this formula, a measured one (COD 1521812) in space group I4_1/acd, lies 19 meV per atom below the crystal.", "The magnetic order is undecided, since the lowest states are too close to rank with confidence.", "Spin–orbit coupling takes the ground state's density of states at the Fermi level from 0.30 to 0.36 per eV per atom.", "Spin–orbit coupling takes the ground state's largest spin moment from 0.42 to 0.13 μB."]}, "run_times": {"this_property": ["r²SCAN relaxation in a fixed cell, 5 runs (7 atoms, 972 k-points, spin-polarised): from 13 s (2 steps) to 16 s (4 steps) on 16 vCPUs (AMD EPYC), summing to 73 s.", "r²SCAN finite-difference Γ-point phonons with their ground state, 3 runs (7 atoms, 972 k-points, spin-polarised): 2.9 to 4.3 min each on 16 vCPUs (AMD EPYC), summing to 11 min.", "Together these used 3.2 vCPU-hours."]}}